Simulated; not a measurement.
{"formula": "Na2ZrGeSe4", "space_group": "P2/m", "property": "relaxed structure and formation energy", "method": {"name": "r²SCAN", "program": "dft", "known_error": "On compounds other than oxides and halides in our tests, it missed measured formation enthalpies by 0.06 eV per atom and volumes by 1.6% on average. Its competing phases and elements may have used any of our builds. Put on one zero, their energies agreed within 0.13 meV per atom in nine of ten, but about one magnetic run in fifty ended in another state."}, "notes": ["A learned potential took the relaxation's first steps, and DFT finished it. No distortion of lower symmetry was looked for, except any that an order of spins or orbitals brings, so the crystal may be unstable against one.", "The hull is built from a list of measured and predicted phases of these elements, in the same method. Most of those were relaxed by a learned potential and then loosely by DFT, which in a few left the potential's cell as it was.", "In our tests the cohesive energies of 22 transition metals missed by 0.4 eV per atom on average, and a compound carries its elements' errors in proportion.", "A label such as Na1 counts that element's sites, in the structure's order.", "Our list of phases has no other structure of this formula, so none was compared."], "caution": "Some of these results are doubtful; see the notes after them.", "values": {"formation_energy_eV_per_atom": -1.192, "energy_above_hull_meV_per_atom": 35, "cohesive_energy_eV_per_atom": 3.92, "band_gap_eV": 0.38, "gap_is_direct": false, "least_direct_gap_eV": 0.51, "density_g_per_cm3": 4.63, "volume_Å3_per_atom": 23.58, "magnetic_order": "none", "dimensions_of_bonding": 3, "is_polar": false, "nearest_neighbours_Å": {"Zr–Se": 2.68, "Ge–Se": 2.78, "Na–Se": 2.95}, "neighbours": {"Na1": "6 Se (2 at 2.95 and 4 at 2.97 Å) [NaSe₆ octahedron, angles 83 to 97°]", "Na2": "6 Se (4 at 3.02 and 2 at 3.04 Å) [NaSe₆ octahedron, angles 82 to 98°]", "Zr": "6 Se (2 at 2.68 and 4 at 2.74 Å) [ZrSe₆ octahedron]", "Ge": "6 Se (2 at 2.78 and 4 at 2.79 Å) [GeSe₆ octahedron, angles 85 to 95°]", "Se1": "2 Zr at 2.74 Å, 1 Ge at 2.78 Å and 3 Na (1 at 2.95 and 2 at 3.02 Å)", "Se2": "1 Zr at 2.68 Å, 2 Ge at 2.79 Å and 3 Na (2 at 2.97 and 1 at 3.04 Å)"}, "shortest_distances_of_other_pairs_Å": {"Na–Na": 3.97, "Zr–Zr": 3.97, "Ge–Ge": 3.97}, "lowest_mixture_of_other_formulas": [{"formula": "Na2ZrSe3", "space_group": "C2/m", "share_of_atoms": 0.5, "formation_energy_eV_per_atom": -1.549, "structure_is_from": "the Materials Project"}, {"formula": "NaGeSe2", "space_group": "P-1", "share_of_atoms": 0.333, "formation_energy_eV_per_atom": -0.766, "structure_is_by_analogy": true}, {"formula": "ZrSe2", "space_group": "P-3m1", "share_of_atoms": 0.125, "formation_energy_eV_per_atom": -1.577, "structure_is_from": "the Materials Project"}, {"formula": "Ge", "share_of_atoms": 0.042}], "energy_above_that_mixture_meV_per_atom": 35}, "structure": {"cell": {"a": 6.979, "b": 3.965, "c": 7.163, "beta": 107.91}, "sites": [["Na", "1a", 0, 0, 0], ["Na", "1e", 0.5, 0.5, 0], ["Zr", "1f", 0, 0.5, 0.5], ["Ge", "1g", 0.5, 0, 0.5], ["Se", "2m", 0.2338, 0, 0.7191], ["Se", "2n", 0.2487, 0.5, 0.2797]], "relaxed_in": "r²SCAN", "before_relaxation": {"source": "a calculated one from the Alexandria database", "space_group": "P2/m", "cell": {"a": 7.028, "b": 3.987, "c": 7.235, "beta": 107.76}, "sites": [["Na", "1a", 0, 0, 0], ["Na", "1e", 0.5, 0.5, 0], ["Zr", "1f", 0, 0.5, 0.5], ["Ge", "1g", 0.5, 0, 0.5], ["Se", "2m", 0.2333, 0, 0.7178], ["Se", "2n", 0.2493, 0.5, 0.2808]]}}, "notes_on_the_results": {"notes": ["With a gap as narrow as this crystal's, r²SCAN can put the wrong valley lowest, as it does in Ge.", "Through its 6 Se, Na1 shares edges with 6 Na, 4 Zr and 2 Ge, and corners with 6 Ge. Through its 6 Se, Na2 shares edges with 6 Na, 2 Zr and 4 Ge, and corners with 6 Zr. Through its 6 Se, Zr shares edges with 6 Na, 2 Zr and 4 Ge, and corners with 6 Na. Through its 6 Se, Ge shares edges with 6 Na, 4 Zr and 2 Ge, and corners with 6 Na.", "The formation energy is relative to bcc Na, ω-Zr (lower in r²SCAN than its usual form), diamond Ge and trigonal Se.", "No moments survive from a start with parallel spins.", "The band gap is indirect, from the zone-boundary point k = (0.5, 0, 0) to Γ. The least direct gap lies at the zone-boundary point k = (0.5, 0, −0.5). Here k is in the reciprocal axes of the conventional cell.", "In r²SCAN, a gap as narrow as this crystal's is often half the real one, or less."]}, "run_times": {"relaxation_and_ground_state": ["The learned potential PET-MAD, first guess at the structure, which DFT may not use (8 atoms): 12 s on 4 vCPUs (AMD EPYC).", "r²SCAN single point, 3 runs (8 atoms): from 11 s (54 k-points, spin-polarised) to 26 s (256 k-points) on 4 vCPUs (Intel Xeon), summing to 59 s.", "r²SCAN relaxation (8 atoms, 96 k-points, 5 steps): 7 s on 16 vCPUs (Intel Xeon).", "r²SCAN single point with band energies (8 atoms, 120 k-points, bands at 216 k-points): 12 s on 16 vCPUs (Intel Xeon).", "r²SCAN single point with band energies, 3 runs (8 atoms, 120 k-points): from 13 s (bands at 11 k-points) to 15 s (bands at 37 k-points) on 4 vCPUs (Intel Xeon), summing to 42 s.", "Together these used 13 vCPU-minutes."]}}